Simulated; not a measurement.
{"formula": "LaPS", "space_group": "Pnma", "property": "point defect", "of": {"defect": "S vacancy", "site": ["S", "4c", 0.0144, 0.25, 0.311]}, "method": {"name": "r²SCAN supercell at one k-point, searched from several starting structures in PBEsol, corrected for its size, and set against HSE06's band edges", "program": "VASP 6.6.1, with our DFT code for the band edges and the permittivity, and pydefect 0.10.1 for the correction", "known_error": "Seven anion vacancies' levels were 0.6 eV from measured ones on average; formation energies were 0.5 eV off for Schottky and Frenkel pairs, nearly all in halides, and a like calculation of neutral oxygen vacancies was 0.8 eV off."}, "notes": ["Charges from +2 to −2 were calculated, in a supercell of 96 atoms whose images lie 11.5 Å apart. There, at one mean-value k-point, away from Γ, VASP relaxed nine defect structures with PBEsol, and then, with r²SCAN, the best at each charge that the defect held. A relaxation stops, often at its first step in the second functional, once it is predicted to gain under 4 meV more in the first or 8 meV in the second, and that gain is counted. One that runs out of steps may have up to 50 meV left. The size correction (after Kumagai and Oba) uses a static permittivity of 16.2 to 17.2 by axis. Of two sites it is on the one that is lowest at a charge of 0, by 0.41 eV in PBEsol. Its other charges were started only there, and on another site its levels may differ.", "Aligned by the mean electrostatic potential, HSE06's valence-band top lies 0.26 eV below r²SCAN's, and its conduction-band bottom 0.01 eV below r²SCAN's, whose gap is 0.49 eV with the supercell's settings. Unless it is said below, a deep level stays put while those edges move, so its depth changes by that edge's shift."], "caution": "The crystal's structure or ground state is in some doubt; see the notes after the results.", "values": {"host_band_gap_eV": 0.74, "stable_charges": [2, 1, 0], "transition_levels": [{"charges": "+2/+1", "above_valence_band_eV": 0.67, "below_conduction_band_eV": 0.07, "kind": "shallow donor"}, {"charges": "+1/0", "above_valence_band_eV": 0.72, "below_conduction_band_eV": 0.02, "kind": "shallow donor"}], "formation_energy_with_fermi_level_at_valence_band_top_eV": {"+2": 0.35, "+1": 1.02, "0": 1.74}, "formation_energy_with_fermi_level_in_mid_gap_eV": 1.09, "growth_for_these_energies": {"favours_the_defect": "most", "chemical_potentials_from_elements_at_0_K_eV": {"S": -2.06}, "in_equilibrium_with": ["solid LaP from the Materials Project"]}, "opposite_growth": {"chemical_potentials_from_elements_at_0_K_eV": {"S": -1.17}, "in_equilibrium_with": ["elemental P", "solid La₂S₃ from the Materials Project"], "adds_to_formation_energy_eV": 0.89}}, "structure": {"cell": {"a": 5.737, "b": 5.636, "c": 17.342}, "sites": [["La", "4c", 0.0163, 0.25, 0.1374], ["La", "4c", 0.483, 0.25, 0.8504], ["P", "8d", 0.1879, 0.0497, 0.503], ["S", "4c", 0.0144, 0.25, 0.311], ["S", "4c", 0.4876, 0.25, 0.6801]], "relaxed_in": "r²SCAN", "starting_structure": "a calculated one from the Materials Project"}, "ground_state": {"method": "r²SCAN", "program": "our DFT code", "energy_above_hull_meV_per_atom": 0, "magnetic_order": "none"}, "notes_on_the_results": {"notes": ["The level (+2/+1) is shallow: no deeper state of its electron was found by a search that began in PBEsol, and a hydrogen-like model with a calculated band mass of 0.36 free-electron masses binds it by roughly 0.07 eV. The level (+1/0) is shallow: no deeper state of its electron was found by a search that began in PBEsol, and a hydrogen-like model with a calculated band mass of 0.36 free-electron masses binds it by roughly 0.017 eV.", "At a charge of +2, its 5 nearest La (at first 2.90 to 3.02 Å away) move by 0.1 to 0.3 Å outwards.", "Much of the conduction-band bottom lies on La, whose 4f levels r²SCAN misplaces, so the defect's levels are less sure than usual. No search was made for a distortion that traps its electron on the host's atoms, and one so light is taken to stay free.", "The remaining notes are on the crystal's structure and ground state.", "Learned potentials relaxed some other structures of this formula and put them higher, and DFT didn't calculate them, so one may still be lower.", "In r²SCAN, a gap as narrow as this crystal's is often half the real one, or less."]}, "run_times": {"this_property": ["Our DFT code, r²SCAN single point (24 atoms, 18 k-points): 19 s on 4 vCPUs (AMD EPYC).", "Our DFT code, HSE06 single point with band energies (24 atoms, 18 k-points, bands at 5 k-points): 3.4 min on 32 vCPUs (AMD EPYC).", "Our DFT code, r²SCAN single point with band energies (24 atoms, 36 k-points, bands at 4 k-points): 34 s on 4 vCPUs (AMD EPYC).", "Our DFT code, r²SCAN DFPT Γ-point phonons, permittivity and Born charges with their ground state (24 atoms, 50 k-points, further k-points of its own for the field's response): 3.5 min on 16 vCPUs (AMD EPYC).", "pydefect, finite-size charge corrections, 7 runs: 2 to 3 s each on 4 vCPUs, summing to 16 s.", "Its runs, timed or not, include those on the perfect crystal, and any on an element, but not those behind its hull of competing phases."]}}